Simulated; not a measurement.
{"formula": "MgPd4Ga2", "space_group": "Cc", "property": "relaxed structure and formation energy", "method": {"name": "r²SCAN", "program": "dft", "known_error": "On alloys and other crystals with few anions or none in our tests, it missed measured formation enthalpies by 0.05 eV per atom and volumes by 1.5% on average. Its competing phases and elements may have used any of our builds. Put on one zero, their energies agreed within 0.13 meV per atom in nine of ten, but about one magnetic run in fifty ended in another state."}, "notes": ["A learned potential took the relaxation's first steps, and DFT finished it. No distortion of lower symmetry was looked for, except any that an order of spins or orbitals brings, so the crystal may be unstable against one.", "The hull is built from a list of measured and predicted phases of these elements, in the same method. Most of those were relaxed by a learned potential and then loosely by DFT, which in a few left the potential's cell as it was.", "In our tests the cohesive energies of 22 transition metals missed by 0.4 eV per atom on average, and a compound carries its elements' errors in proportion.", "The states at the Fermi level are averaged over about 0.1 eV.", "A label such as Pd1 counts that element's sites, in the structure's order.", "The formation energy is relative to hcp Mg, fcc Pd (ferromagnetic in r²SCAN, unlike the real metal; the moments lower that metal by about 10 meV per Pd atom) and α-Ga.", "Our list of phases has no other structure of this formula, so none was compared."], "values": {"formation_energy_eV_per_atom": -0.608, "energy_above_hull_meV_per_atom": 76, "cohesive_energy_eV_per_atom": 4.01, "band_gap_eV": 0.0, "states_at_fermi_level_per_eV_per_atom": 0.29, "unenhanced_sommerfeld_coefficient_mJ_per_K2_per_mol_of_atoms": 0.68, "density_g_per_cm3": 9.14, "volume_Å3_per_atom": 15.29, "magnetic_order": "none", "dimensions_of_bonding": 3, "is_polar": true, "nearest_neighbours_Å": {"Pd–Ga": 2.47, "Mg–Pd": 2.63}, "neighbours": {"Mg": "9 Pd at 2.63 to 3.12 Å and 2 Ga at 2.90 and 3.04 Å", "Pd1": "4 Ga (3 at 2.51 to 2.59 and 1 at 3.15 Å), 2 Mg at 2.66 and 3.12 Å and 7 Pd at 2.87 to 3.15 Å", "Pd2": "4 Ga at 2.53 to 2.60 Å, 3 Mg (1 at 2.80, 1 at 2.81 and 1 at 3.01 Å) and 5 Pd at 2.87 to 3.08 Å", "Pd3": "4 Ga (3 at 2.47 to 2.68 and 1 at 3.07 Å), 2 Mg at 2.63 and 2.70 Å and 6 Pd at 2.85 to 3.06 Å", "Pd4": "4 Ga at 2.55 to 2.68 Å, 2 Mg at 2.71 and 2.76 Å and 6 Pd at 2.89 to 3.15 Å", "Ga1": "8 Pd at 2.51 to 2.68 Å and 1 Mg at 2.90 Å", "Ga2": "8 Pd (6 at 2.47 to 2.68 and 2 at 3.07 to 3.15 Å), 2 Ga at 2.81 Å and 1 Mg at 3.04 Å"}, "shortest_distances_of_other_pairs_Å": {"Mg–Mg": 3.9}, "lowest_mixture_of_other_formulas": [{"formula": "Mg2Pd5Ga", "space_group": "Pbam", "share_of_atoms": 0.571, "formation_energy_eV_per_atom": -0.704, "structure_is_from": "Alexandria"}, {"formula": "PdGa", "space_group": "P2_13", "share_of_atoms": 0.429, "formation_energy_eV_per_atom": -0.656, "structure_is_from": "the Materials Project"}], "energy_above_that_mixture_meV_per_atom": 76}, "structure": {"cell": {"a": 7.393, "b": 11.712, "c": 5.593, "beta": 117.84}, "sites": [["Mg", "4a", 0, 0.1161, 0], ["Pd", "4a", 0.042, 0.3124, 0.261], ["Pd", "4a", 0.1211, 0.1133, 0.5932], ["Pd", "4a", 0.2275, 0.4758, 0.044], ["Pd", "4a", 0.3895, 0.1898, 0.1821], ["Ga", "4a", 0.2601, 0.3169, 0.7652], ["Ga", "4a", 0.3725, 0.0131, 0.4751]], "relaxed_in": "r²SCAN", "before_relaxation": {"source": "a calculated one from the Alexandria database", "space_group": "Cc", "cell": {"a": 7.441, "b": 11.694, "c": 5.654, "beta": 116.57}, "sites": [["Mg", "4a", 0, 0.1178, 0], ["Pd", "4a", 0.0371, 0.3166, 0.2617], ["Pd", "4a", 0.1155, 0.1121, 0.5797], ["Pd", "4a", 0.2325, 0.4743, 0.0523], ["Pd", "4a", 0.3843, 0.192, 0.1826], ["Ga", "4a", 0.2548, 0.3159, 0.7606], ["Ga", "4a", 0.3719, 0.0097, 0.4617]]}}, "notes_on_the_results": {"notes": ["No lower state came from starting with parallel spins.", "Its electrons could fill whole bands, but these overlap the next by at least 1.15 eV."]}, "run_times": {"relaxation_and_ground_state": ["The learned potential PET-MAD, first guess at the structure, which DFT may not use (14 atoms): 9 s on 4 vCPUs (AMD EPYC).", "r²SCAN single point, 2 runs (14 atoms): 39 s (48 k-points, spin-polarised) and 55 s (175 k-points, light settings) on 4 vCPUs (Intel Xeon).", "r²SCAN single point, 3 runs (14 atoms): from 23 s (175 k-points, spin-polarised, light settings) to 44 s (441 k-points) on 16 vCPUs (Intel Xeon), summing to 99 s.", "r²SCAN relaxation (14 atoms, 200 k-points, 6 steps): 43 s on 16 vCPUs (Intel Xeon).", "r²SCAN single point with band energies (14 atoms, 216 k-points, bands at 276 k-points): 59 s on 16 vCPUs (Intel Xeon).", "Together these used 60 vCPU-minutes."]}}